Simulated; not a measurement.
{"formula": "CaTi2O2(PO4)2", "space_group": "Fdd2", "property": "elastic stiffness", "method": {"name": "r²SCAN, from the stresses under strains of about 1% with the atoms relaxed, at 0 K", "program": "dft", "known_error": "In our tests of r²SCAN on semiconductors and insulators without moments, the bulk modulus was typically 6% from the measured one (167 crystals), and the shear modulus 4%, mostly too high (57)."}, "notes": ["The constants are the independent ones, in Voigt's notation, with x along a and y in the plane of a and b.", "The first three moduli are a polycrystal's, as Hill's means of Reuss's and Voigt's bounds, and they give the sound speeds and the Debye temperature. The hydrostatic bulk modulus is a single crystal's, in the limit of zero pressure. The minimum conductivity is Cahill's estimate of what vibrations alone would carry in the same solid fully disordered, at high temperature, and isn't the crystal's.", "An elastically stable crystal can still have unstable vibrations.", "The remaining notes are on the crystal's structure and ground state.", "In a wide-gap oxide of Ti, V, Nb, Ta, Mo or W, the gap in r²SCAN is typically 0 to 15% below the measured edge of absorption, by our tests."], "structure": {"cell": {"a": 11.732, "b": 16.102, "c": 7.223}, "sites": [["Ca", "8a", 0, 0, 0], ["Ti", "16b", 0.1152, 0.1201, 0.6108], ["P", "16b", 0.0002, 0.2081, 0.9953], ["O", "16b", 0.0001, 0.4171, 0.9955], ["O", "16b", 0.0117, 0.15, 0.828], ["O", "16b", 0.0141, 0.3482, 0.6659], ["O", "16b", 0.1045, 0.2347, 0.4766], ["O", "16b", 0.1071, 0.2631, 0.0139]], "relaxed_in": "r²SCAN", "starting_structure": "a calculated one from the Materials Project"}, "values": {"bulk_modulus_GPa": 121, "shear_modulus_GPa": 70.4, "young_modulus_GPa": 177, "poisson_ratio": 0.26, "elastically_stable": true, "elastic_constants_GPa": {"C11": 167, "C12": 64.9, "C13": 96.4, "C22": 198, "C23": 86.8, "C33": 253, "C44": 66.1, "C55": 94.3, "C66": 76.9}, "density_g_per_cm3": 3.48, "hydrostatic_bulk_modulus_GPa": 118, "bulk_modulus_bounds_GPa": [118, 124], "shear_modulus_bounds_GPa": [68.8, 72.1], "universal_anisotropy_index": 0.29, "bulk_over_shear_modulus": 1.71, "young_moduli_along_x_y_z_GPa": [124, 160, 183], "linear_compressibilities_along_x_y_z_per_TPa": [4.0, 3.15, 1.35], "longitudinal_sound_speed_km_per_s": 7.85, "transverse_sound_speed_km_per_s": 4.5, "mean_sound_speed_km_per_s": 5.0, "debye_temperature_K": 661, "minimum_lattice_thermal_conductivity_W_per_m_K": 1.9}, "ground_state": {"method": "r²SCAN", "program": "dft", "energy_above_hull_meV_per_atom": 44, "magnetic_order": "none"}, "run_times": {"this_property": ["r²SCAN relaxation in a fixed cell for the elastic constants, 7 runs (30 atoms, 63 k-points): from 23 s to 61 s (both of those: 6 steps) on 16 vCPUs, summing to 4.6 min."]}}